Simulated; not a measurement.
{"subject": "Segregation of Ni in place of Al to the coincidence interface of RuAl(110) with Ti-terminated TiN(111)", "series": ["Guests in place of Al at the coincidence interface of RuAl(110) with Ti-terminated TiN(111), in which the guest changes", "Ni in place of Al at the interfaces of RuAl (CsCl type), in which the other material or the faces that meet changes"], "method": "Plane-wave PAW r²SCAN, at a cutoff of 510 eV, with no spin–orbit coupling, zero-point energy or entropy. The periodic cell has 303 sites and one guest for every 1.64 nm² of the interface, 8.9 Å from its images. Its size is fixed, and its second interface, whose atoms are held, is 12.9 Å away across the RuAl. The learned potential PET-MAD proposed forms at the interface from 98 starts. r²SCAN relaxed 14 of those forms, mostly the likeliest to be lowest. The perfect crystal, in a cell of 128 sites, was searched likewise. Throughout, the perfect crystal included, the guest replaces one Al atom. It may prefer another sort of site, which isn't compared here. A guest beside a vacancy wasn't tried, and a large one may lie lower there. Nor was it tried on the sites of the TiN or inside that, where it may lie lower. Relaxations ran to 0.015 eV/Å, looser than the program's default, on 3 k-points with a Gaussian smearing of 0.25 eV. Each energy is a single point on 17 k-points, at a smearing of 0.15 eV, with a search for lower electronic states, extrapolated to no smearing. In those the program solves a few k-points and interpolates to the rest, which isn't its default, and the search's trials take a coarser mesh. The other cells' meshes are about as dense. The other methods are such single points on r²SCAN's lowest structures, scaled to their own volume of RuAl: PBEsol (480 eV, lengths × 0.9975) and RPBE (480 eV, lengths × 1.0131). Neighbours are an element's atoms up to 1.25 times as far as its nearest. A segregation energy is a form's energy less that of the guest's lowest form in the perfect crystal, so a negative one means that the interface binds it. Whether the guest would dissolve or precipitate isn't tested.", "known_errors": "In our tests on 6 cases at interfaces, twice the area moved the lowest segregation energy by 0.04 eV on average (8% of the mean size, and at most 0.11 eV), and the change in the work of separation by 0.07 eV on average (8% of the mean size, and at most 0.18 eV). Harder searches on other potentials found a form over 0.05 eV lower, in the bulk or at the interface, in none of 20 random cases, and on the faces in 4 of 20. None of those tests had a compound wire or SiO2. ", "lab_check": "Too few measurements could be compared to pass or fail our segregation energies at interfaces. Against the only one, a loosely measured enthalpy at Al's interface with Al₂O₃, r²SCAN bound the guest too weakly, by 57% of the measured size.", "clean_interface": {"method": "r²SCAN", "surface_cells_of_wire_and_partner": [13, 21], "angle_between_their_shortest_lattice_vectors_deg": 11.3, "wire_strain_percent": 0, "partner_principal_strains_percent": [1.7, -1.2], "wire_thickness_A": 12.9, "partner_thickness_A": 9.5, "wire_atoms_in_a_full_layer": 26, "wire_atoms_added_at_the_interface": 0, "wires_outer_layers": [{"atoms": 26, "spacing_from_the_partners_first_layer_A": 2.29}], "pairs_across_the_interface": {"Al-N": {"shortest_A": 3.57}, "Al-Ti": {"shortest_A": 2.63, "within_3.37_A": {"pairs_per_nm2": 20.8, "mean_A": 2.97}}, "Ru-N": {"shortest_A": 3.34}, "Ru-Ti": {"shortest_A": 2.37, "within_3.67_A": {"pairs_per_nm2": 28.1, "mean_A": 2.94}}}, "work_of_separation_J_m2": 4.7, "work_of_parting_one_layer_within_the_wire_J_m2": 4.18, "found_by": "learned potentials' searches over translations and the number of the wire's formula units, with the lowest forms relaxed in r²SCAN. The orientation and termination were chosen, and the interface was kept sharp."}, "in_the_perfect_crystal": [{"form": "in place of Al", "r²SCAN": {"site_without_the_guest": {"neighbours": "8 Ru at a mean 2.58 Å and 6 Al at a mean 2.98 Å", "Voronoi_volume_A3": 13.3}, "guest_to_neighbours_A": {"Ru": [2.54, 2.54, 2.54, 2.54, 2.54, 2.54, 2.55, 2.55], "Al": [2.99, 2.99, 2.99, 2.99, 2.99, 2.99]}, "guest_Voronoi_volume_A3": 12.8, "largest_move_of_the_host_A": 0.04, "guest_Bader_charge_e": 0.07}}], "at_the_interface": [{"form": "in place of Al, 1.4 Å from the plane", "such_places_per_nm2": 0.61, "r²SCAN": {"site_without_the_guest": {"neighbours": "6 Ru at a mean 2.55 Å, 2 Ti at a mean 3.00 Å and 4 Al at a mean 2.90 Å", "Voronoi_volume_A3": 14.2}, "guest_to_neighbours_A": {"Ti": [2.4], "Ru": [2.49, 2.53, 2.54, 2.57, 2.59, 2.63], "Al": [2.86, 2.92, 2.98, 3.17]}, "guest_Voronoi_volume_A3": 13.8, "largest_move_of_the_host_A": 0.12, "guest_Bader_charge_e": -0.28, "segregation_energy_eV": -0.37}}, {"form": "in place of Al, 1.2 Å from the plane", "such_places_per_nm2": 0.61, "r²SCAN": {"site_without_the_guest": {"neighbours": "6 Ru at a mean 2.57 Å, 3 Ti at a mean 3.00 Å and 4 Al at a mean 2.96 Å", "Voronoi_volume_A3": 14.4}, "guest_to_neighbours_A": {"Ru": [2.52, 2.53, 2.57, 2.61, 2.62, 2.63], "Ti": [2.55, 2.73, 3.15], "Al": [2.93, 2.98, 3.11, 3.12], "N": [3.4, 4.14]}, "guest_Voronoi_volume_A3": 14.0, "largest_move_of_the_host_A": 0.1, "guest_Bader_charge_e": -0.3, "segregation_energy_eV": -0.36}}, {"form": "in place of Al, 1.4 Å from the plane", "such_places_per_nm2": 0.61, "r²SCAN": {"site_without_the_guest": {"neighbours": "6 Ru at a mean 2.54 Å, 2 Ti at a mean 3.00 Å and 4 Al at a mean 2.92 Å", "Voronoi_volume_A3": 14.1}, "guest_to_neighbours_A": {"Ti": [2.4], "Ru": [2.48, 2.52, 2.53, 2.55, 2.57, 2.64], "Al": [2.88, 2.88, 3.06, 3.15]}, "guest_Voronoi_volume_A3": 13.7, "largest_move_of_the_host_A": 0.12, "guest_Bader_charge_e": -0.28, "segregation_energy_eV": -0.35}}, {"form": "in place of Al, 1.3 Å from the plane", "such_places_per_nm2": 0.61, "r²SCAN": {"site_without_the_guest": {"neighbours": "6 Ru at a mean 2.59 Å, 3 Ti at a mean 3.00 Å and 4 Al at a mean 2.91 Å", "Voronoi_volume_A3": 14.2}, "guest_to_neighbours_A": {"Ru": [2.51, 2.52, 2.62, 2.67, 2.69, 2.7], "Ti": [2.54, 2.68, 3.1], "Al": [2.69, 2.96, 3.05, 3.22]}, "guest_Voronoi_volume_A3": 13.8, "largest_move_of_the_host_A": 0.11, "guest_Bader_charge_e": -0.46, "segregation_energy_eV": -0.31}}, {"form": "in place of Al, 1.2 Å from the plane (the roomiest site)", "such_places_per_nm2": 0.61, "r²SCAN": {"site_without_the_guest": {"neighbours": "6 Ru at a mean 2.58 Å, 3 Ti at a mean 2.98 Å and 4 Al at a mean 2.98 Å", "Voronoi_volume_A3": 14.5}, "guest_to_neighbours_A": {"Ru": [2.52, 2.55, 2.59, 2.6, 2.61, 2.62], "Ti": [2.53, 2.73, 3.16], "Al": [2.95, 3.03, 3.1, 3.13]}, "guest_Voronoi_volume_A3": 14.1, "largest_move_of_the_host_A": 0.09, "guest_Bader_charge_e": -0.34, "segregation_energy_eV": -0.31}}, {"form": "in place of Al, 1.5 Å from the plane", "such_places_per_nm2": 0.61, "r²SCAN": {"site_without_the_guest": {"neighbours": "6 Ru at a mean 2.52 Å, 1 Ti at a mean 2.63 Å and 4 Al at a mean 2.87 Å", "Voronoi_volume_A3": 13.4}, "guest_to_neighbours_A": {"Ti": [2.39], "Ru": [2.46, 2.47, 2.5, 2.52, 2.54, 2.56], "Al": [2.85, 2.87, 2.88, 2.92]}, "guest_Voronoi_volume_A3": 12.8, "largest_move_of_the_host_A": 0.12, "guest_Bader_charge_e": -0.28, "segregation_energy_eV": -0.3}}, {"form": "in place of Al, 3.4 Å from the plane (the tightest site)", "such_places_per_nm2": 0.61, "r²SCAN": {"site_without_the_guest": {"neighbours": "8 Ru at a mean 2.60 Å and 6 Al at a mean 2.95 Å", "Voronoi_volume_A3": 13.3}, "guest_to_neighbours_A": {"Ru": [2.52, 2.52, 2.55, 2.56, 2.57, 2.57, 2.6, 2.69], "Al": [2.77, 2.93, 2.93, 2.98, 3.02, 3.05]}, "guest_Voronoi_volume_A3": 13.0, "largest_move_of_the_host_A": 0.05, "guest_Bader_charge_e": 0.03, "segregation_energy_eV": -0.05}}], "lowest_form": {"segregation_energy_eV": {"r²SCAN": -0.37, "PBEsol": -0.38, "RPBE": -0.37}, "agreement": "The methods agree on the sign. In r²SCAN, PBEsol and RPBE the interface binds the guest. They span 0.01 eV, or 3% of the largest."}, "structure": {"about": "The lowest form at the interface, relaxed in r²SCAN, in Å, from the guest outwards. The interface is normal to z.", "cell": [[-2.983, 8.436, 0.0], [-17.896, -4.218, 0.0], [0.049, 0.296, 22.402]], "atoms": "Ni 0.00 0.00 0.00; Ti -0.12 0.88 2.23; Ru -1.37 -2.08 0.12; Ru 1.59 -1.97 0.00; Ru 1.27 2.20 0.06; Ru -1.49 0.14 -2.08; Ru 1.33 0.17 -2.22; Ru -1.53 2.13 0.13; Al 2.84 0.21 -0.34; Al -0.05 -1.98 -2.14; Al -2.98 0.03 -0.07; Ti 0.79 -1.99 2.21; Al -0.10 2.30 -2.17; Ti -2.13 -1.40 2.29; N -0.46 -0.82 3.42; Ti 2.92 0.21 2.28; N 1.58 1.35 3.40; Al 2.92 -1.91 -2.21; Ti -3.10 1.51 2.30; Al -3.02 -1.97 -2.06; Al 0.06 -4.16 -0.10; N -1.41 1.97 3.46; Ti 1.98 3.00 2.23; Al 2.82 2.32 -2.21; Al -3.03 2.23 -2.08; Al -0.11 0.18 -4.33; Al -0.01 4.36 -0.15; Ti -1.10 3.62 2.28; N 2.53 -1.46 3.39; Ru 4.13 2.37 0.04; Ti 1.23 -0.33 4.60; Ru 4.43 -1.77 0.07; Ru 1.42 -4.06 -2.15; Ru -1.54 -4.09 -2.11; N -3.43 -0.22 3.45; Ru 1.40 -1.92 -4.27; Ru -1.58 -1.93 -4.21; Ru -4.47 -2.00 0.21; Ru 4.35 0.24 -2.26; Ti -1.17 -4.19 2.35; Ti -1.76 0.30 4.64; Ru -4.49 2.15 0.17; Ru -4.53 0.15 -2.09; N 0.54 -3.67 3.40; Ru 1.38 2.29 -4.29; Ru -1.59 2.28 -4.24; Al -2.94 -4.17 -0.05; Ru 1.39 4.43 -2.18; Ti 3.85 -2.60 2.25; Al 2.86 0.20 -4.35; Al -3.06 0.17 -4.23; N -2.46 -3.06 3.46; Ti 0.27 2.47 4.61; Al 2.78 4.49 -0.13; Ti -0.76 -2.53 4.64; N 0.59 4.13 3.40; Ti -5.04 -0.80 2.31; N 4.59 0.73 3.39; Al 5.76 0.36 -0.23; Al -0.08 -4.04 -4.27; N -0.08 0.79 5.87; Ti 3.27 1.85 4.60; Ti -4.15 -3.62 2.33; Ti 2.21 -3.14 4.59; Ti 5.01 2.42 2.25; Al -6.07 0.18 -0.08; N 3.62 3.52 3.44; Al -0.10 4.41 -4.31; N -4.42 2.58 3.51; Ti -2.73 3.11 4.66; N 0.92 -2.01 5.87; Ti -3.73 -1.93 4.67; Ti 4.23 -0.95 4.62; Ti 5.93 -0.47 2.30; N -2.07 -1.41 5.90; Ru 4.38 -1.91 -4.28; Ru -4.54 -4.04 -2.07; Ru -4.56 -1.92 -4.16; Al 5.86 -1.87 -2.14; Ru 4.36 2.32 -4.27; N 2.90 0.19 5.85; Ru 4.34 4.45 -2.14; Al -3.06 -4.03 -4.21; Ru -4.55 2.29 -4.17; Ru 1.38 0.19 -6.44; Ru -1.61 0.21 -6.39; Al 5.80 2.37 -2.14; Al -0.11 -1.91 -6.36; Al -6.05 -1.92 -2.02; Ti -4.73 0.90 4.67; Al -6.03 2.26 -2.04; Al -0.11 2.31 -6.39; N -3.06 1.41 5.90; Al 2.87 4.42 -4.30; Ti -6.07 2.07 2.27; N 1.91 3.00 5.86; N 5.56 -2.10 3.42; N -5.40 -2.46 3.50; Ti 3.94 5.21 2.27; Ti 2.23 4.68 4.62; N -1.07 3.61 5.87; Ti -0.40 -0.89 7.11; Ti -2.74 -4.74 4.70; Al -6.01 -4.04 -0.03; Al 5.70 4.50 -0.06; N -6.37 0.37 3.48; Al -3.09 -1.90 -6.30; Al 2.88 -1.92 -6.40; Al 5.87 0.21 -4.31; N -1.07 -4.21 5.91; Al -6.05 0.19 -4.19; Al 2.89 2.29 -6.39; Al -3.09 2.32 -6.32; Ti 1.58 1.33 7.13; N 3.90 -2.62 5.85; Ti -1.39 1.91 7.14; Ru 7.31 -1.77 0.19; Ru 7.16 2.40 0.14; Ru 7.33 0.26 -2.14; Ru -1.60 -4.00 -6.35; Ru 1.39 -4.01 -6.41; Ti 2.59 -1.48 7.09; N -4.41 -5.28 3.52; Ru 4.38 0.18 -6.43; Ru -7.58 -1.82 0.22; Ru -4.57 0.21 -6.33; N -5.05 -0.80 5.93; Ru -7.57 0.20 -2.08; Ti 6.23 1.26 4.64; Ru -7.54 2.27 0.17; Ru 1.39 4.40 -6.43; Ti -3.40 -0.29 7.16; N 4.89 2.40 5.88; Ti -7.05 -3.04 2.34; N 6.62 2.94 3.50; N -4.06 -3.61 5.94; Ti 0.59 -3.69 7.14; Ti 5.24 4.08 4.67; Ti -2.38 -3.09 7.18; Ti 0.57 4.15 7.10; Ti -6.70 -1.34 4.71; Ti -7.97 -0.21 2.35; N 7.56 0.12 3.45; N 5.88 -0.41 5.88; Al -6.06 -4.02 -4.18; N 1.27 -0.35 8.29; Al 5.85 4.43 -4.24; N -1.71 0.23 8.31; Ti 4.54 0.75 7.13; Ti 7.97 1.82 2.32; Ti -5.73 -4.15 4.72; Al -0.13 0.23 -8.54; Ti 6.96 4.61 2.37; Ru 7.35 -1.90 -4.21; Ti 3.54 3.54 7.10; N 0.25 2.44 8.34; N -6.05 2.02 5.94; Ti -6.06 -5.84 2.28; N 5.59 5.73 3.46; Ti 7.23 -1.56 4.65; Ru -4.58 -4.01 -6.29; Ti -4.36 2.52 7.16; N -0.68 -2.56 8.35; N 3.89 5.22 5.88; Ru 7.35 2.33 -4.20; Ru -7.57 -3.99 -2.06; Ru 7.31 4.46 -2.09; Ru -1.64 -1.85 -8.46; Al 8.81 0.34 -0.07; Ru 1.36 -1.89 -8.51; Ru -7.56 -1.90 -4.16; Al 5.87 -1.93 -6.36; Ru 4.38 4.39 -6.38; Ru -7.55 2.31 -4.14; Ru 1.41 2.29 -8.51; Al -6.06 -1.91 -6.27; Al 5.88 2.29 -6.34; Ru -1.62 2.35 -8.49; Al -6.05 2.32 -6.24; Al 2.90 0.17 -8.55; Al -3.12 0.25 -8.50; N 3.21 1.87 8.33; Ti -7.71 1.48 4.68; N 2.26 -3.17 8.31; Al -9.18 0.26 -0.06; N -8.32 -1.87 3.53; Al 8.81 -1.86 -2.05; Ti 8.88 -1.08 2.30; Ti 5.56 -2.07 7.12; N -2.69 3.03 8.36; Ti -5.36 -2.48 7.22; Al 8.81 2.35 -2.04; N 4.24 -0.93 8.30; N -3.69 -1.95 8.40; Al -0.15 -3.97 -8.51; N -7.38 -4.70 3.51; Al -9.06 2.33 -2.03; Ti -0.05 0.74 9.55; N -4.71 0.84 8.34; Ti -6.39 0.33 7.19; Al -0.11 4.42 -8.56; N -7.04 -3.01 5.96; Ru 7.36 0.18 -6.37; Ti 1.01 -2.01 9.48; N 2.20 4.68 8.29; Ru -4.60 -1.88 -8.41; Ti -1.97 -1.42 9.46; Ru 4.38 -1.95 -8.52; Al 8.84 0.21 -4.22; Al -3.13 -3.96 -8.42; Ru -7.54 0.20 -6.29; Ru 4.42 2.26 -8.50; Ru -4.60 2.37 -8.41; Ti -4.37 -5.29 7.20; Ti 2.92 0.21 9.54; Al -9.05 0.21 -4.19; N -8.03 -0.19 5.95; N -9.33 0.94 3.49; N -2.68 -4.79 8.38; N 7.88 1.81 5.93; Al 2.92 4.37 -8.54; Ti -3.03 1.31 9.51; Ti 1.85 3.02 9.46; Ti 8.23 3.48 4.71; Ti 6.53 2.95 7.14; N 6.88 4.63 5.93; Ti -1.08 3.61 9.50; N -6.04 -5.82 5.95; Ti 9.19 0.66 4.69; Al -6.05 0.22 -8.42; Al 5.90 0.14 -8.54; Ti 7.52 0.15 7.16; Ru 10.29 -1.83 0.19; Ti -1.00 -4.22 9.52; N 6.19 1.29 8.35; Ti 3.91 -2.59 9.47; N 5.16 4.09 8.31; Ru -7.56 -4.03 -6.30; Ru 7.37 4.40 -6.32; Ti 7.23 6.28 4.68; Al -0.25 -1.79 -10.53; N 8.87 -1.00 5.93; Ti 5.54 5.77 7.17; Al -0.09 2.32 -10.51; Ti -5.04 -0.80 9.53; N -6.72 -1.32 8.40; Ru 1.38 0.22 -10.76; Ti 4.81 2.42 9.45; Ru -1.66 0.33 -10.76; Ti -3.94 -3.62 9.57; N -5.68 -4.16 8.41; Al 8.84 -1.93 -6.27; Al 2.82 -1.90 -10.55; Al -6.10 -4.01 -8.37; Al -3.23 -1.81 -10.48; N 7.19 -1.53 8.37; Al 3.00 2.24 -10.53; Al -9.04 -1.92 -6.29; Ti 5.88 -0.33 9.51; Ti -8.36 -1.88 7.19; Al 5.92 4.35 -8.45; Al -9.04 2.31 -6.21; Al -3.16 2.44 -10.49; Ru 10.33 -1.90 -4.15; Ti -7.37 -4.68 7.19; Ru 7.38 -1.98 -8.45; Ti -6.01 1.93 9.50; Ru 7.39 2.26 -8.45; Ru -7.55 -1.92 -8.40; Ru -7.55 2.33 -8.31; Ti 3.81 5.21 9.49; N -7.71 1.46 8.40; Ru -1.79 -3.89 -10.70; Ru 1.29 -3.94 -10.80; Ru 4.42 0.11 -10.78; Ru -4.59 0.31 -10.74; Ru 1.42 4.32 -10.81; Ti -9.39 0.96 7.21; N 8.15 3.50 8.36; Ti -6.99 -3.03 9.56; Al 8.85 0.16 -8.45; Al 5.90 -2.06 -10.52; Al -6.14 -1.88 -10.43; Al -6.13 2.45 -10.35; Ru -4.78 -3.98 -10.60; Al -8.99 0.17 -8.39; Al 6.02 2.22 -10.53; Ru 4.57 4.31 -10.73; N 9.19 0.69 8.39; Ti 7.83 1.81 9.54; Ti -8.10 -0.20 9.56; Ti 6.77 4.60 9.56; Ti -6.06 -5.84 9.54; N 7.18 6.30 8.42; Ru -7.55 -6.18 -8.31; Ti 8.83 -0.94 9.51; Ru -7.44 0.29 -10.68; Ru 7.40 0.05 -10.78; Ru -7.63 -4.17 -10.66; Ru 7.59 4.35 -10.64; Al -9.03 2.29 -10.24; Al 8.95 -2.08 -10.36; Al -8.94 -1.98 -10.46"}, "run_times": ["relaxations with the learned potential PET-MAD, which propose the guest's sites, 2 runs (128 to 303 atoms): 35 to 387 s each on 16 vCPUs (AMD EPYC, Intel Xeon).", "r²SCAN relaxation, 2 runs (128 atoms): 128 to 374 s each on 8 vCPUs (AMD EPYC, Intel Xeon).", "r²SCAN single point, with a search for lower electronic states, in the DFT code, 2 runs (128 to 303 atoms): 37 to 88 s each on one H200.", "r²SCAN single point, with a search for lower electronic states, in the DFT code (128 atoms): 668 s on 16 vCPUs (Intel Xeon).", "PBEsol stresses of the perfect crystal, for its lattice, in the DFT code (2 atoms): 5 s on 16 vCPUs (AMD EPYC).", "PBEsol single point, with a search for lower electronic states, in the DFT code (128 atoms): 172 s on 16 vCPUs (AMD EPYC).", "PBEsol single point, with a search for lower electronic states, in the DFT code, 2 runs (128 to 303 atoms): 22 to 44 s each on one H200.", "RPBE stresses of the perfect crystal, for its lattice, in the DFT code (2 atoms): 5 s on 16 vCPUs (AMD EPYC).", "RPBE single point, with a search for lower electronic states, in the DFT code (128 atoms): 143 s on 16 vCPUs (AMD EPYC).", "RPBE single point, with a search for lower electronic states, in the DFT code, 3 runs (128 to 303 atoms): 24 to 47 s each on one H100.", "r²SCAN relaxation (303 atoms): 16 s on one H200.", "r²SCAN relaxation, 8 runs (303 atoms): 658 to 2,228 s each on 32 vCPUs (AMD EPYC, Intel Xeon).", "r²SCAN relaxation, 7 runs (303 atoms): 20 to 39 s each on one H100.", "r²SCAN single point, with a search for lower electronic states, in the DFT code, 7 runs (303 atoms): 74 to 121 s each on one H100.", "PBEsol single point, with a search for lower electronic states, in the DFT code (303 atoms): 46 s on one H100."]}